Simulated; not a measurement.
{"film": "ScSi", "face": "ScSi(010)", "precursor": "Sc(N(CH3)2)3", "co_reactants": ["SiHCl3", "H2"], "about": "A calculated cycle of thermal atomic layer deposition (ALD), in growth on one face of the film itself, so it says nothing of nucleation on another material. Its values are calculated, and use a measurement only where they say so. The precursor and the process may never have been tried, and volatility wasn't calculated. * marks an adsorbed species, (g) a gas and (s) a solid. Formulas show which atoms are joined, and no multiple bonds.", "caveat": "In rev-vdW-DF2's tests of this slab with Cl, CO and an adatom, a finer k-mesh than the energies' moved an energy of adsorption by up to 0.01 eV (0.6%), a wider cell (where the site was the same) by 0.007 eV (0.3%), and more held layers by 0.02 eV (1.1%), where the percentages are of those energies' mean size. Its low work function can bring the program's warning of density in the vacuum, but 7.5 Å more vacuum moved the energies of HN(CH₃)₂, CH₃ and Br by at most 0.001 eV (0.1% of their binding).", "series": ["Thermal ALD on ScSi(010) with SiHCl3 and then H2, in which the metal's precursor changes", "Thermal ALD on ScSi(010) from Sc(N(CH3)2)3, in which the co-reactant changes", "Thermal ALD from Sc(N(CH3)2)3 and SiHCl3 and then H2, in which the film or its face changes"], "conditions": "Sc(N(CH3)2)3 at 10 Pa for 2 s, then SiHCl3 at 100 Pa for 10 s, then H2 at 100 Pa for 10 s, each followed by 5 s in vacuum. Single Sc(N(CH3)2)3 units are in equilibrium with larger molecules, which are taken to land as such units with no barrier.", "method": {"slab": "The slab was cut from the crystal at rev-vdW-DF2's lattice (a = 3.975, b = 9.870, c = 3.658 Å), and is 7.6 Å thick, with its lowest 50% of atoms held and Sc and Si outermost. In rev-vdW-DF2 it had the lowest surface energy of 26 endings of 9 low-index faces that aren't polar, each in its smallest cell, at chemical potentials midway between those of the film's equilibria with its two neighbouring solids.", "dft": "Plane-wave PAW DFT in our DFT code. Each adsorbed fragment and each step was calculated alone on a slab about 11 to 14 Å wide. Learned potentials proposed poses and paths, and rev-vdW-DF2 gave the structures and the adsorbates' harmonic vibrations. r²SCAN+rVV10, optB88-vdW and RPBE are single points on those. optB88-vdW is close kin to rev-vdW-DF2, so their agreement shows little. RPBE has no dispersion, and can leave a molecule unbound on those structures, which acts as a false barrier to its landing, so its kinetics means little for bulky precursors.", "network": "The steps were listed by rule: the loss of each ligand, the scissions of small fragments, chosen transfers of H and of ligands, and the ways to volatile products. A step outside that list may be faster. A metal complex or silane that any of our cycles doses is taken only in the pose in which it lands, even where a step makes it on the face. Some have a form that is lower by 0.2 to about 2 eV, so such a step can be far too slow. A larger ligand breaks down only by the one or two routes that a rough search with the learned potential PET-MAD found easiest, and takes H in one order. That choice matters: for one Ru precursor, adding other cycles' carbon fragments cut the growth 7 to 600 times, and the precursor's own deposition thousands of times.", "rates": "Harmonic transition-state theory, on the adsorbates' own modes less a saddle's lowest, with those under 50 cm⁻¹ raised to that, and ideal gases with their full entropy. There's no tunnelling, and equivalent paths count once. Diffusion and a molecule's landing in its adsorbed state are assumed to have no barrier. An atom joins or leaves a solid, with no barrier, as a bare adatom. On a flat face a lone one usually lies well above the solid, so the last ligand may leave more easily at a real step or island. A metal atom can also do so with one of the face's O, as at a kink, and in a further run with one halogen. Either can give etching, which may or may not be real. Where DFT's layers of a compound film's own elements, or of Al or Zn, gather into islands, atoms also pass straight between those and the solids, which can speed etching as well as growth, though a step's values are a lone adatom's. Other atoms first have to leave theirs.", "simulation": "Our own mean-field rate equations, with 15 sites a nm² and nothing fitted to measurements, ran from the clean face for up to 100 cycles. Residues can go on building up for thousands, so even a growth that isn't marked as still changing may later fall, or stop. By-products never return, one with a metal, Si or B but no C or H leaves no faster than its vapour pressure in that functional allows (where it isn't also a reactant, and the calculated solids and 100 Pa of O2 can make it up; RPBE's is often many powers of ten above the others', and can give false etching), and the face keeps its structure. In a cycle, residues stay on top and block the face, and a solid that their chemical potentials favour is only noted. The precursor was also run by itself, on the steps that all its cycles on this face share, and once more with its metal's carbides, nitrides, oxides and phosphides free to grow and one atomic layer of the film within reach. Any carbon of its own can also become graphite, with no barrier, in a third such run, and in no other. In those three its own O, and its N except on a nitride, are crowded as its other fragments are. No other solid has a surface of its own, so the model can miss the growth of an oxide that ends a real window. The cycles ended sooner only where they repeated exactly, or were very slow to integrate. Any others are marked as still changing if their deposit varied by over 5% plus 0.005 atoms a nm² in the last 30, unless they swing. A swing's mean can depend on the time steps. The metal and each calculated compound of the film's two elements can grow, with no barrier to nucleation or to mixing, though a bare metal atom reaches a compound only through its pure solid, and one atomic layer of the earlier film can react in each cycle, or in the whole of a reactant's run by itself. Many windows rest on that depth. Si or B that nothing takes up stays adsorbed, so its dose limits itself by assumption. Bare foreign adatoms that are under 1e-20 a site name no solid, unless the face also holds islands of them, or bare carbon chains.", "crowding": "A fragment's binding weakens as in DFT's layers of it, or of one with the same two or more atoms other than H, and steeply beyond the densest, which a small cell can make too sharp for a large ligand. Any other, and NH3, is raised by the layer's spreading pressure times its van der Waals footprint, and if it's volatile by at most its binding. Any attraction in DFT's layers is left out, unless single atoms gather into islands. A gas with a calculated vapour pressure counts as volatile above 1e-4 Pa, a sharp switch that can itself start or stop the growth. Only this cycle's own layers lend their curves, so another cycle on this face may crowd the same fragment differently. A molecule that may lie on top of the layer takes almost no room, so one that evaporates slowly can pile up past a layer. A metal complex's saddle is raised as its reactants are, and any other by the mean of its two sides. There are no hydrogen bonds between unlike species, so NH3 and H2O are hindered too much. In 5678 of our rev-vdW-DF2 calculations of a fragment or a saddle in a layer of another, made after this rule was chosen, the mean rise was 0.52 eV, and 0.80 eV by this rule, whose mean error was 0.50 eV (77% of the rises' mean size). 40% of those layers were of O, CO, Cl or F, and 75% on pure metals. A full layer can jam, since a step's products need their whole size in it, which can give a false lack of growth. Growth can be very sensitive to those sizes: making one residue 7% smaller cut one cycle's a hundredfold, and giving fragments that differ only in H their own sizes, in place of one, moved some onsets by over 200 K, in several functionals alike. The model also assumes that H crowds only H, that bare metal atoms crowd only each other, that a co-reactant's own O, N, halogen, Si, B, Al or Zn species crowd only each other (but for O beside a halide or oxide precursor), and that all the rest crowd each other. In DFT's layers those groups do crowd each other. The assumption stands in for a real layer's defects and for reactions on top of it, so the groups' amounts can add up to more than a real face holds. One further run has a single group. Where a layer was calculated in two cells, and its lone fragment binds more strongly in the wider one than in the narrower, that gain is left out, as is any smaller repulsion."}, "checks_against_measurements": ["This model missed our pass mark against published processes (70% of each outcome right, and temperatures within 50 K, better than guessing their median and 75% in order). So did an earlier version, whose cases guided its changes. It ran at its own doses, on flat faces, and is fitted to no case, but wasn't built blind to any. Growth counted, self-limited or not, at any temperature that the paper tried, unless one foreign solid stayed favoured. The figures are rev-vdW-DF2's. Its new cases are too few for a pass. Of 6 processes that grew the metal, it grew it in 3, but all of those are just old cases with one more dose. In 6 that grew an oxide or a nitride, it grew no metal, but nothing else either. For 7 precursors, its temperatures of decomposition were a mean 219 K from the published ones (42% of the absolute temperature; +162 K with its sign), or 120 K (23%; +40 K) if their carbon can become graphite, against 85 K for guessing their median. Many of the published ones are only upper bounds, and one is disputed. On the old cases, which are no test of the changes, it grew the metal in 19 of the 24 that did (RPBE in 4, and rev-vdW-DF2 in 2 if every adsorbate crowds every other), and wrongly in 3 of the 11 that didn't. It was off by 78 K (16%; +58 K) in 18 lowest reported temperatures of growth, against 47 K for guessing, and by 267 K (50%; +255 K) in 8 of decomposition, or 126 K (24%; +37 K) with graphite, against 86 K. Temperatures outside 50 to 650 °C count as those ends, and without graphite 9 of the 15 precursors didn't decompose below 650 °C. Most of the processes that grew the metal burn the ligands of Ru, Rh or Ir, and none confirms the model's growth from a chloride, or of a silicide or an aluminide.", "The model also missed our pass mark on published processes for Co, Cu, Ni, Pt, W and four nitrides, with no silicide or aluminide among them. They were listed beforehand, but the model was then changed after runs on closely related cycles, and a few weren't calculated. In rev-vdW-DF2 it grew the metal in 13 of 15 that did (7 if every adsorbate crowds every other, and 4 in RPBE), though two of those were only a Cu precursor's own decomposition. The count stayed at 13 until more of nitrogen's steps were added, which made it 14, but that came after these results had been seen, so the gain is no test. It grew the metal in just 2 of 12 more that had been set aside as poorer tests. It grew a conducting nitride in 2 of 10 that did, and only from 450 °C. Of 28 that gave an oxide, another nitride or nothing, it wrongly grew the conductor in 11 (4 with that crowding), and nothing in 14. With O₂ or O₃ as the only co-reactant, all 12 processes of Co, Cu, Ni and W really gave oxides, but it gave the metal in 7. It was off by a mean 122 K (23% of the absolute temperature; +89 K with its sign) in 11 lowest reported temperatures of growth, most of all on the nitrides, against 79 K for guessing their median. In 11 temperatures of decomposition, many only bounds and none on Cu or Ni, it was off by 264 K (51%; +264 K), or 135 K (26%; +84 K) with graphite, against 66 K. Those figures count as 650 °C the 2 that didn't grow below that, and the 7 that didn't decompose (1 with graphite).", "Against the tabulated enthalpies of 26 whole reactions of 12 precursors (halides, carbonyls and RuO₄), for each molecule of precursor, the mean absolute error was 1.57 eV (47% of the mean size) in rev-vdW-DF2, 1.59 (47%) in r²SCAN+rVV10, 1.94 (57%) in optB88-vdW and 1.76 (52%) in RPBE. Every one was too far uphill in every method, so the methods' spread doesn't show this error. VASP repeated three of them in all but RPBE, and was a further 0.05 to 0.36 eV uphill (2% to 13% of the error). In rev-vdW-DF2, 93 differences between them of over 0.3 eV (5.1 on average) were 15% off, and 95% had the right sign. So rev-vdW-DF2 missed our pass mark (0.5 eV and 15%). For 3 that burn two precursors' ligands, the mean absolute error was 5.53 eV (8.9% of the mean size) in rev-vdW-DF2, 4.46 (7.1%) in r²SCAN+rVV10, 5.67 (9.1%) in optB88-vdW and 4.88 (7.8%) in RPBE. So rev-vdW-DF2 missed our pass mark (the same).", "Against 15 barriers of small molecules on Ru, Rh, Ir and NiAl, derived from measurements (three are those of functionals that match molecular beams, one of them RPBE), the mean absolute error was 0.41 eV (46% of the mean size) in rev-vdW-DF2, 0.50 (55%) in r²SCAN+rVV10, 0.35 (39%) in optB88-vdW and 0.16 (18%) in RPBE. On average rev-vdW-DF2 put the 7 from the gas 0.56 eV (77%) too low, the 5 splittings on the surface 0.29 eV (31%) too low and the 3 recombinations 0.28 eV (22%) too high. In rev-vdW-DF2, 29 differences between them of over 0.2 eV (0.87 on average) were 58% off, and 86% had the right sign. So rev-vdW-DF2 missed our pass mark (0.2 eV and 25%, with differences under 50% off and 85% right in sign). RPBE met it. Trends between faces are barely tested. No measured case had a halogen, a precursor or a large ligand, or was on Mo or a silicide.", "Against 9 binding energies of H, O and small molecules on Ru, Rh and Ir, derived from measurements, the mean absolute error was 0.33 eV (29% of the mean size) in rev-vdW-DF2, 0.49 (43%) in r²SCAN+rVV10, 0.33 (29%) in optB88-vdW and 0.29 (25%) in RPBE. In rev-vdW-DF2, all of them were too strong. RPBE's error is mostly that of NH₃ and two alkanes, which it binds too weakly or not at all. In rev-vdW-DF2, 7 differences between them of over 0.2 eV (0.61 on average) were 25% off, and 100% had the right sign. So rev-vdW-DF2 missed our pass mark (0.2 eV and 25%, with differences under 50% off and 85% right in sign). Trends between faces are barely tested. No measured case had a halogen, a precursor or a large ligand, or was on Mo or a compound."], "this_network": {"fragments": 77, "steps": {"with a saddle": 100, "with no saddle on their lowest proposed path": 9, "with an estimated top": 6, "dropped, since a fragment of theirs falls apart by itself": 4, "left out for want of a value": 2}, "layers": 17, "left_out": ["SiCl* + H* → HCl* + Si*", "SiHCl* → SiCl* + H*"]}, "how_steps_are_given": "Each functional's list is the reaction energy and the barrier (electronic, in eV), and log10 of the rate constant per second at 200, 300 and 400 °C. All are for the bare face, and count from reactants that lie apart, so crowding changes them. A rate is the constant times each reactant's coverage, and a landing's is for one site at its dose's pressure. The bonds and the prefactor are rev-vdW-DF2's, and the prefactor goes with the electronic barrier at 300 °C. The lists of fastest steps rank only scissions, chosen transfers and desorption, and not additions or most other reverse steps, which may be faster.", "cycle": {"simulation": "rev-vdW-DF2's at 400 °C", "outcome": "self-limited growth, with solid C favoured", "its last cycle's balance for each Sc atom, to two figures, without traces but with side reactions, which an endless supply of gas can make huge": "0.21 [Sc(N(CH3)2)3]2(g) + 0.59 Sc(N(CH3)2)3(g) + 1300 SiHCl3(g) → 0.0079 Sc5Si3(s) + 0.96 ScSi(s) + 0.56 SiCl4(g) + 1.2 CH3NCH2(g) + 1300 SiCl2(g) + 0.089 C2H4(g) + 0.92 C2H2(g) + 1.4 HCN(g) + 3.4 H2(g) + 0.22 N2(g) + 0.24 CH4(g) + 1300 HCl(g)", "doubt": "For its gases to leave at 400 °C, the model's crowding has to weaken their binding: SiCl4's by at least 1.9 eV. On a real face they may stay, or react in another way.", "route": "One closed route along that cycle's net flows, for one unit of ScSi. Others run beside it, so its net reaction needn't be the balance. On balance this route takes up no H2.", "net": {"reaction": "1/2 [Sc(N(CH3)2)3]2(g) + SiHCl3(g) → ScSi(s) + 3 CH3NCH2(g) + 1/2 H2(g) + 3 HCl(g)", "electronic energy, and free energy at 200, 300 and 400 °C with each gas at 1 bar, in eV": {"rev-vdW-DF2": [6.24, 2.32, 1.61, 0.9], "r²SCAN+rVV10": [6.84, 2.92, 2.21, 1.5], "optB88-vdW": [6.57, 2.65, 1.94, 1.23], "RPBE": [5.27, 1.35, 0.64, -0.07]}, "agreement": "The functionals agree on the sign at 300 °C, where they differ by up to 1.57 eV, or 98% of its mean size.", "by_other_methods": {"about": "Enthalpy at 298 K, partly from measurement. The gases and the solid's free atoms are in each method, in Gaussians, with rev-vdW-DF2's vibrations. The atoms condense by their elements' measured enthalpies of sublimation (CRC Handbook, 2000), and a compound forms from its elements in rev-vdW-DF2. It has no spin–orbit coupling, whose lowering of a heavy atom would put deposition further downhill. No rate or simulation uses it. Against the tabulated enthalpies of 12 reductions of gaseous halides and oxides by H₂, the mean absolute error was 0.46 eV (20% of the mean size) in ωB97M-V, 0.55 (23%) in ωB97M(2) and 0.35 (15%) in CCSD(T). So ωB97M-V missed our pass mark (0.5 eV and 15%). On the 26 reactions by which the slabs' methods were checked, the mean absolute error was 0.72 eV (21% of the mean size) in ωB97M-V, 0.85 (25%) in ωB97M(2) and 0.32 (9.4%) in CCSD(T). On the 3 that burn ligands, the mean absolute error was 1.68 eV (2.7% of the mean size) in ωB97M-V, 1.68 (2.7%) in ωB97M(2) and 0.32 (2.1%) in CCSD(T) (on the 1 that gave a value). No scored case had Rh or Ir.", "enthalpy_at_25_°C_eV": {"ωB97M-V": 5.84, "ωB97M(2)": 5.86}}}, "doses": [{"dose": "Sc(N(CH3)2)3", "sum": "1/2 [Sc(N(CH3)2)3]2(g) → Sc(CH3NCH2)(N(CH3)2)* + CH3NCH2(g) + 1/2 H2(g) + H*", "steps": [{"step": "[Sc(N(CH3)2)3]2(g) → 2 Sc(N(CH3)2)3*", "times": "1/2", "rev-vdW-DF2": [-5.22, 0.0, 3.6, 3.6, 3.6], "r²SCAN+rVV10": [-5.5, 0.0, 3.6, 3.6, 3.6], "optB88-vdW": [-5.48, 0.0, 3.6, 3.6, 3.6], "RPBE": [-1.98, 0.0, 3.5, 2.1, 0.3]}, {"step": "Sc(N(CH3)2)3* → Sc(CH3NCH2)(N(CH3)2)2* + H*", "rev-vdW-DF2": [-0.55, 0.78, 5.7, 6.9, 7.7], "r²SCAN+rVV10": [-0.61, 0.82, 5.4, 6.6, 7.5], "optB88-vdW": [-0.59, 0.79, 5.7, 6.9, 7.7], "RPBE": [-0.46, 0.88, 4.7, 6.1, 7.0], "bonds_at_the_saddle": "C–H 1.60 Å", "log10_prefactor": 13.8}, {"step": "Sc(CH3NCH2)(N(CH3)2)2* → Sc(N(CH3)2)2* + CH3NCH2*", "note": "In DFT further bonds parted beyond its top.", "rev-vdW-DF2": [1.58, 1.84, -4.8, -1.5, 0.8], "r²SCAN+rVV10": [1.68, 1.94, -5.8, -2.3, 0.1], "optB88-vdW": [1.65, 1.86, -5.0, -1.6, 0.7], "RPBE": [1.34, 1.61, -2.3, 0.6, 2.6], "bonds_at_the_saddle": "Sc–C 3.20 Å", "log10_prefactor": 14.7}, {"step": "Sc(N(CH3)2)2* → Sc(CH3NCH2)(N(CH3)2)* + H*", "rev-vdW-DF2": [-0.44, 0.54, 8.7, 9.4, 10.0], "r²SCAN+rVV10": [-0.5, 0.67, 7.3, 8.3, 9.0], "optB88-vdW": [-0.49, 0.55, 8.6, 9.3, 9.9], "RPBE": [-0.41, 0.64, 7.6, 8.6, 9.2], "bonds_at_the_saddle": "C–H 1.59 Å", "log10_prefactor": 14.2}, {"step": "CH3NCH2* → CH3NCH2(g)", "rev-vdW-DF2": [1.74, 1.74, -1.5, 1.6, 3.9], "r²SCAN+rVV10": [1.85, 1.85, -2.7, 0.7, 3.0], "optB88-vdW": [1.81, 1.81, -2.3, 1.0, 3.3], "RPBE": [1.07, 1.07, 5.5, 7.5, 8.8], "log10_prefactor": 16.9}, {"step": "2 H* → H2*", "times": "1/2", "rev-vdW-DF2": [0.55, 1.13, 2.1, 4.2, 5.7], "r²SCAN+rVV10": [0.62, 1.21, 1.3, 3.5, 5.1], "optB88-vdW": [0.6, 1.19, 1.5, 3.7, 5.2], "RPBE": [0.55, 1.19, 1.5, 3.7, 5.2], "bonds_at_the_saddle": "H–H 1.36 Å", "log10_prefactor": 14.1}, {"step": "H2* → H2(g)", "times": "1/2", "rev-vdW-DF2": [0.22, 0.22, 11.9, 12.1, 12.3], "r²SCAN+rVV10": [0.24, 0.24, 11.7, 11.9, 12.1], "optB88-vdW": [0.22, 0.22, 11.8, 12.1, 12.2], "RPBE": [0.05, 0.05, 13.0, 13.1, 13.1], "log10_prefactor": 14.0}]}, {"dose": "SiHCl3", "sum": "Sc(CH3NCH2)(N(CH3)2)* + SiHCl3(g) + H* → ScSi(s) + 2 CH3NCH2(g) + 3 HCl(g)", "steps": [{"step": "Sc(CH3NCH2)(N(CH3)2)* → Sc(N(CH3)2)* + CH3NCH2*", "rev-vdW-DF2": [1.66, 2.06, -8.5, -4.7, -2.0], "r²SCAN+rVV10": [1.78, 2.24, -10.5, -6.3, -3.4], "optB88-vdW": [1.68, 2.04, -8.3, -4.6, -1.9], "RPBE": [1.43, 2.05, -8.5, -4.7, -2.0], "bonds_at_the_saddle": "Sc–N 3.92 Å", "log10_prefactor": 13.4}, {"step": "SiHCl3(g) → SiH* + 3 Cl*", "note": "No minimum was found for SiHCl3*, whose pieces stand for it.", "rev-vdW-DF2": [-6.09, 0.0, 4.8, 4.8, 4.8], "r²SCAN+rVV10": [-6.39, 0.0, 4.8, 4.8, 4.8], "optB88-vdW": [-6.3, 0.0, 4.8, 4.8, 4.8], "RPBE": [-5.23, 0.0, 4.8, 4.8, 4.8]}, {"step": "Sc(N(CH3)2)* → Sc(CH3NCH2)* + H*", "rev-vdW-DF2": [-0.46, 0.61, 7.7, 8.6, 9.2], "r²SCAN+rVV10": [-0.51, 0.68, 7.0, 8.0, 8.7], "optB88-vdW": [-0.48, 0.64, 7.4, 8.4, 9.0], "RPBE": [-0.33, 0.71, 6.7, 7.7, 8.5], "bonds_at_the_saddle": "C–H 1.63 Å", "log10_prefactor": 14.0}, {"step": "Sc(CH3NCH2)* → Sc* + CH3NCH2*", "rev-vdW-DF2": [1.58, 1.85, -5.8, -2.4, 0.0], "r²SCAN+rVV10": [1.81, 2.03, -7.6, -3.9, -1.3], "optB88-vdW": [1.57, 1.82, -5.4, -2.1, 0.2], "RPBE": [1.43, 1.75, -4.6, -1.4, 0.8], "bonds_at_the_saddle": "Sc–C 3.11 Å", "log10_prefactor": 13.9}, {"step": "CH3NCH2* → CH3NCH2(g)", "times": "2", "values": "as above"}, {"step": "SiH* → Si* + H*", "rev-vdW-DF2": [-0.17, 0.4, 9.0, 9.7, 10.2], "r²SCAN+rVV10": [-0.24, 0.42, 8.8, 9.5, 10.1], "optB88-vdW": [-0.21, 0.41, 8.9, 9.6, 10.1], "RPBE": [-0.25, 0.41, 8.9, 9.6, 10.2], "bonds_at_the_saddle": "Si–H 2.40 Å", "log10_prefactor": 13.2}, {"step": "Cl* + H* → HCl(g)", "times": "3", "note": "No minimum was found for HCl*, whose pieces stand for it.", "rev-vdW-DF2": [2.94, 2.94, -15.9, -10.5, -6.7], "r²SCAN+rVV10": [3.12, 3.12, -17.9, -12.1, -8.1], "optB88-vdW": [3.08, 3.08, -17.5, -11.8, -7.8], "RPBE": [2.57, 2.57, -12.0, -7.2, -3.9], "log10_prefactor": 15.3}, {"step": "Sc* → Sc(s)", "reaction_energy_eV": {"rev-vdW-DF2": -1.38, "r²SCAN+rVV10": -1.45, "optB88-vdW": -1.35, "RPBE": -1.39}}, {"step": "Sc(s) + Si* → ScSi(s)", "reaction_energy_eV": {"rev-vdW-DF2": -1.31, "r²SCAN+rVV10": -1.31, "optB88-vdW": -1.24, "RPBE": -1.1}}]}]}, "competing_reactions": {"fastest_steps_of_each_reactant_and_ligand": {"Sc(N(CH3)2)3*": [{"step": "Sc(N(CH3)2)3* → Sc(CH3NCH2)(N(CH3)2)2* + H*", "values": "as above"}, {"step": "Sc(N(CH3)2)3* → Sc(N(CH3)2)2* + N(CH3)2*", "rev-vdW-DF2": [0.78, 0.94, 3.4, 5.1, 6.3], "r²SCAN+rVV10": [0.79, 1.04, 2.3, 4.2, 5.5], "optB88-vdW": [0.81, 0.96, 3.1, 4.9, 6.1], "RPBE": [0.58, 0.82, 4.6, 6.1, 7.1], "bonds_at_the_saddle": "Sc–N 4.00 Å", "log10_prefactor": 13.3}, {"step": "Sc(N(CH3)2)3* + H* → Sc(N(CH3)2)2* + HN(CH3)2*", "note": "Its top is the highest of several saddles.", "rev-vdW-DF2": [1.15, 1.74, -7.6, -4.0, -1.6], "r²SCAN+rVV10": [1.17, 1.77, -7.9, -4.3, -1.8], "optB88-vdW": [1.28, 1.85, -8.7, -4.9, -2.3], "RPBE": [0.9, 1.61, -6.1, -2.8, -0.5], "bonds_at_the_saddle": "Sc–N 3.33 Å, N–H 1.05 Å", "log10_prefactor": 11.3}, {"step": "Sc(N(CH3)2)3* → Sc(N(CH3)2)3(g)", "rev-vdW-DF2": [3.82, 3.82, -20.5, -13.5, -8.7], "r²SCAN+rVV10": [4.07, 4.07, -23.2, -15.7, -10.5], "optB88-vdW": [4.04, 4.04, -22.8, -15.4, -10.3], "RPBE": [1.7, 1.7, 2.1, 5.1, 7.2], "log10_prefactor": 20.1}], "H2*": [{"step": "H2* → H2(g)", "values": "as above"}, {"step": "H2* → 2 H*", "rev-vdW-DF2": [-0.55, 0.59, 7.3, 8.2, 8.8], "r²SCAN+rVV10": [-0.62, 0.59, 7.3, 8.1, 8.7], "optB88-vdW": [-0.6, 0.59, 7.3, 8.1, 8.7], "RPBE": [-0.55, 0.64, 6.7, 7.7, 8.3], "bonds_at_the_saddle": "H–H 1.36 Å", "log10_prefactor": 13.3}], "N(CH3)2*": [{"step": "N(CH3)2* → CH3NCH2* + H*", "rev-vdW-DF2": [0.26, 0.97, 4.3, 5.8, 6.9], "r²SCAN+rVV10": [0.28, 1.07, 3.2, 4.9, 6.1], "optB88-vdW": [0.25, 1.0, 4.0, 5.5, 6.6], "RPBE": [0.3, 1.15, 2.3, 4.2, 5.5], "bonds_at_the_saddle": "C–H 1.92 Å", "log10_prefactor": 14.3}]}, "the_precursor_alone": {"about": "One dose and purge of the precursor on the clean face at 400 °C, in rev-vdW-DF2's simulation.", "gases_given_off_less_taken_up_per_nm2": {"H2(g)": 2.9, "CH3NCH2(g)": 1.9, "[Sc(N(CH3)2)3]2(g)": -0.75, "Sc(N(CH3)2)3(g)": -0.55, "HCN(g)": 0.22}, "left_on_each_nm2": {"Sc(CH3NCH2)(N(CH3)2)*": 1.9, "C*": 0.26, "CN*": 0.095, "C2*": 0.062}, "one_of_its_routes": "[Sc(N(CH3)2)3]2(g) → 2 Sc(CH3NCH2)(N(CH3)2)* + 2 CH3NCH2(g) + 2 H2(g)", "steps": [{"step": "[Sc(N(CH3)2)3]2(g) → 2 Sc(N(CH3)2)3*", "values": "as above"}, {"step": "Sc(N(CH3)2)3* → Sc(CH3NCH2)(N(CH3)2)2* + H*", "times": "2", "values": "as above"}, {"step": "Sc(CH3NCH2)(N(CH3)2)2* → Sc(N(CH3)2)2* + CH3NCH2*", "times": "2", "values": "as above"}, {"step": "Sc(N(CH3)2)2* → Sc(CH3NCH2)(N(CH3)2)* + H*", "times": "2", "values": "as above"}, {"step": "CH3NCH2* → CH3NCH2(g)", "times": "2", "values": "as above"}, {"step": "2 H* → H2*", "times": "2", "values": "as above"}, {"step": "H2* → H2(g)", "times": "2", "values": "as above"}]}, "by_thermodynamics": {"about": "Each reactant's most favourable overall reaction by itself or with the film, whatever its rate, among the calculated solids and this network's gases, by rev-vdW-DF2's free energy at 300 °C.", "Sc(N(CH3)2)3": {"reaction": "12 ScSi(s) + [Sc(N(CH3)2)3]2(g) → 8 ScH2(s) + 6 ScN(s) + 12 SiC(s) + 10 H2(g)", "electronic energy, and free energy at 200, 300 and 400 °C with each gas at 1 bar, in eV": {"rev-vdW-DF2": [-18.62, -25.18, -25.76, -26.37], "r²SCAN+rVV10": [-20.47, -27.03, -27.61, -28.22], "optB88-vdW": [-20.53, -27.1, -27.67, -28.29], "RPBE": [-9.55, -16.12, -16.69, -17.31]}, "agreement": "The functionals agree on the sign at 300 °C, where they differ by up to 10.98 eV, or 45% of its mean size."}, "SiHCl3": {"reaction": "ScSi(s) + SiHCl3(g) → ScCl3(s) + 2 Si(s) + 1/2 H2(g)", "electronic energy, and free energy at 200, 300 and 400 °C with each gas at 1 bar, in eV": {"rev-vdW-DF2": [-2.81, -2.22, -2.1, -1.99], "r²SCAN+rVV10": [-3.02, -2.43, -2.31, -2.2], "optB88-vdW": [-3.19, -2.6, -2.48, -2.37], "RPBE": [-1.8, -1.21, -1.09, -0.98]}, "agreement": "The functionals agree on the sign at 300 °C, where they differ by up to 1.39 eV, or 70% of its mean size."}, "H2": "none"}, "decomposition_in_the_gas": {"method": "Single points in Gaussian bases in our DFT code, on PBE0-D3(BJ) structures, for the single steps that a search with the learned potential OrbMol-v2 found likeliest. Saddles have transition-state theory's rates, and bonds that break without one a ceiling, from rejoining at every collision. The rates are for 10 Pa of the vapour in 100 Pa of N2, and are forward ones alone, so less is lost where the products rejoin. Surfaces, chains and routes of several steps aren't counted, and can be far faster. Against 5 measured rates of silanes' and aluminium alkyls' eliminations at high pressure, the rates were off by a mean factor of 18.1 in ωB97M-V, 19.8 in PBE0-D3(BJ) and 86.0 in r²SCAN-D4. As free-energy barriers, in ωB97M-V, 8 differences between them of over 0.2 eV (0.68 on average) were 29% off, and 100% had the right sign. So ωB97M-V missed our pass mark (tenfold, with differences under 50% off and 85% right in sign). No transition metal's rate was checked, nor the slowing at low pressure. These rates aren't in the simulation.", "Sc(N(CH3)2)3": {"fastest_at_400_°C": "Sc(N(CH3)2)3 → ScH(N(CH3)2)2 + CH3NCH2", "doubts": ["These are the rates of the route through single Sc(N(CH3)2)3 alone, and neither the vapour's rate nor a ceiling on it: at 300 °C it's mostly oligomers, which may decompose far faster by themselves."], "log10 of the calculated channels' forward rate per second at 200, 300 and 400 °C": {"ωB97M-V": [-8.9, -2.8, 1.4], "PBE0-D3(BJ)": [-10.2, -3.9, 0.6], "r²SCAN-D4": [-9.3, -3.1, 1.2], "ωB97M(2)": [-10.0, -3.7, 0.7], "CCSD(T)": [-9.9, -3.6, 0.8]}, "notes_on_the_results": {"doubts": ["The splitting of Sc2(N(CH3)2)6 isn't counted as decomposition. In ωB97M-V, under 0.1% of the formula units in 10 Pa are single Sc(N(CH3)2)3 at 100 °C, and under 0.1% at 400 °C. The total lacks their reactions with each other, and the oligomers' own channels."]}}, "SiHCl3": {"fastest_at_400_°C": "SiHCl3 → SiCl2 + HCl", "log10 of the calculated channels' forward rate per second at 200, 300 and 400 °C": {"ωB97M-V": [-18.0, -12.5, -8.6], "PBE0-D3(BJ)": [-16.2, -11.0, -7.4], "r²SCAN-D4": [-15.6, -10.5, -7.0], "ωB97M(2)": [-18.8, -13.1, -9.2], "CCSD(T)": [-18.4, -12.8, -8.9]}}, "H2": {"fastest_at_400_°C": "H2 → 2 H", "log10 of a ceiling on the calculated channels' forward rate per second at 200, 300 and 400 °C": {"ωB97M-V": [-39.8, -31.6, -25.8], "PBE0-D3(BJ)": [-38.0, -30.1, -24.5], "r²SCAN-D4": [-39.4, -31.3, -25.6], "ωB97M(2)": [-39.8, -31.6, -25.8], "CCSD(T)": [-40.2, -31.9, -26.1]}}}}, "simulated_growth": {"about": "Simulated every 25 °C. Growth is the metal's atoms a nm² in the last cycle, and counts from 0.15. It's unlimited, as in chemical vapour deposition, if it's over 30 or if a dose of the precursor by itself still deposits over a quarter as much after 200 to 1,900 s of it, on the shared steps, which lack any traps or routes that this cycle's add. That deposit may then still be changing, by tenfold or more. What one reactant deposits otherwise is named at about that share, and etching is a net loss of the metal. Such rates assume an endless supply of gas. Self-limited growth needn't be saturated, since the cycle may clear the residues that stop a reactant by itself. A window is where growth is self-limited, the metal's share of the deposit is within 9 at.% of the film's, the precursor doesn't go on depositing with its residues, and no foreign solid is named. One is named only if it's favoured at the end of every dose (in unlimited growth, of the precursor's), among the elements and the incomplete set of compounds, nearly all binary, that were calculated. The face also has to hold over one atom a nm² of each of its foreign elements, even if only in whole ligands, so a solid may be favoured within a window too. Of several, the one that gains most for each of its atoms is named, though another may be more stable. Wherever growth passed those tests as self-limited, up to five cycles were also run with the precursor's dose 100 times as long, and likewise with that of any co-reactant with Al or Zn. The precursor's part of a deposit is its metal, and that co-reactant's is all the rest. Unless that part was then under 4.5 atoms a nm², or under 7.5 times the usual growth, whole runs followed with the dose 10 and 100 times as long, and one that swings gives its mean. A rise from one length to the next is steep if each usual dose's length adds over 0.15 atoms a nm², and over a quarter of the usual growth. Growth doesn't count as self-limited where that part passes 45 atoms a nm² (80 for the precursor on a metal, with a co-reactant of Si or B, or with one of Al or Zn where the precursor alone deposits under 0.15) with or after a steep rise, even if it then levels off. Where the hundredfold dose gave under 45, but over 13.5 and over 22.5 times the usual growth, a dose 1,000 times as long was run too, which counts only if its own rise is steep. All those runs start from the clean face, which a longer dose can poison sooner, so a rise can be missed. The amounts are given up to 400 °C, and not for the further runs. All four functionals put every checked deposition from a halide, a carbonyl or RuO4 too far uphill, by about half of its enthalpy's mean size, so a lack of growth, or etching, may be false even where they agree.", "doubt": "Any metal from the precursor by itself grows at this compound face's rates, though it would soon cover the face, so such growth may be false. The precursor's carbon has no sink in the model's main runs, so any that stays shuts the face, and limits the growth by assumption. A lack of deposition by the precursor alone, or a window's upper end, is therefore no sign that it's stable. In the other limit, if its carbon can also become graphite with no barrier, which may be too easy, the precursor alone first goes on depositing at 425 °C in rev-vdW-DF2. Only bare C atoms and chains become graphite, so any other fragments can jam the face, and delay that by over 100 K. Near or below the simulated amounts of N*, DFT's layers rebuild the face or react, so their saturation is unsure, and a real face may go on reacting.", "rev-vdW-DF2": {"outcomes": {"50 to 150 °C": "no growth of ScSi, with solid SiC favoured", "175 to 375 °C": "no growth of ScSi, with solid C favoured", "400 °C": "self-limited growth, with solid C favoured", "425 °C": "self-limited growth, with solid C favoured; the precursor by itself deposits more if its residues can form Sc2C3", "450 to 475 °C": "growth, with solid C favoured; the deposit rises steeply with a longer dose of Sc(N(CH3)2)3, to several layers; the precursor by itself deposits more if its residues can form Sc2C3", "500 °C": "unlimited growth, with solid ScN favoured; the precursor by itself deposits more if its residues can form Sc2C3", "525 °C": "unlimited growth, off the film's composition, with solid ScN favoured; the precursor by itself deposits more if its residues can form ScN", "550 °C": "unlimited growth, off the film's composition, with solid ScN favoured; the precursor by itself deposits more if its residues can form Sc4C3", "575 to 650 °C": "unlimited growth, off the film's composition, with solid ScN favoured; the precursor by itself deposits more if its residues can form Sc2C"}, "°C": [100, 150, 200, 250, 300, 350, 400], "Sc in a cycle": [0, 0, 0, 0, 0.0058, 0.054, 0.29], "Si in a cycle": [0, 0, 0, 0, 0.0058, 0.054, 0.28], "Sc from the precursor alone, with no sink for its carbon": [0, 0, 0, 0, 0, 0.0077, 0.043], "the same if its residues can form solids": [0, 0, 0, 0, 0, 0.0078, 0.1], "Sc from the precursor alone, if its residues can form solids, and its carbon graphite, with no barrier": [0, 0, 0, 0, 0, 0.0078, 0.13], "still_changing_in_the_last_cycle": "350 to 375 °C", "earlier_cycles_that_did_grow_where_the_last_doesn't,_if_ten_or_more": {"375 °C": 48}, "C left in broken ligands by its first dose": [3.0, 3.0, 3.0, 3.0, 3.4, 4.5, 4.3], "at_375_°C_where_the_cycles_give_no_growth": {"left_on_each_nm2": {"N*": 8.2, "Cl*": 6.8, "Sc(CH3NCH2)(N(CH3)2)*": 0.76, "CN*": 0.092}}}, "r²SCAN+rVV10": {"outcomes": {"50 °C": "no growth of ScSi, with solid ScCl3 favoured", "75 to 450 °C": "no growth of ScSi, with solid SiC favoured", "475 °C": "self-limited growth, with solid ScN favoured", "500 °C": "self-limited growth, with solid ScN favoured; the precursor by itself deposits more if its residues can form Sc2C3", "525 °C": "growth, with solid ScN favoured; the deposit rises steeply with a longer dose of Sc(N(CH3)2)3, to several layers; the precursor by itself deposits more if its residues can form Sc2C3", "550 °C": "growth, with solid C favoured; the deposit rises steeply with a longer dose of Sc(N(CH3)2)3, to several layers; the precursor by itself deposits more if its residues can form Sc2C3", "575 °C": "growth, with solid ScN favoured; the deposit rises steeply with a longer dose of Sc(N(CH3)2)3, to several layers; the precursor by itself deposits more if its residues can form Sc2C3", "600 °C": "growth, off the film's composition, with solid ScN favoured; the deposit rises steeply with a longer dose of Sc(N(CH3)2)3, to several layers; the precursor by itself deposits more if its residues can form ScN", "625 °C": "unlimited growth, off the film's composition, with solid ScN favoured; the precursor by itself deposits more if its residues can form Sc4C3", "650 °C": "unlimited growth, off the film's composition, with solid ScN favoured; the precursor by itself deposits more if its residues can form Sc2C"}, "°C": [100, 150, 200, 250, 300, 350, 400], "Sc in a cycle": [0, 0, 0, 0, 0, 0.0068, 0.048], "Si in a cycle": [0, 0, 0, 0, 0, 0.0068, 0.048], "Sc from the precursor alone, with no sink for its carbon": [0, 0, 0, 0, 0, 0, 0.0054], "Sc from the precursor alone, if its residues can form solids, and its carbon graphite, with no barrier": [0, 0, 0, 0, 0, 0, 0.0055], "still_changing_in_the_last_cycle": "400 °C", "C left in broken ligands by its first dose": [3.0, 3.0, 3.0, 3.0, 3.1, 3.8, 4.3], "at_400_°C_where_the_cycles_give_no_growth": {"left_on_each_nm2": {"Cl*": 6.5, "N*": 4.8, "Sc(CH3NCH2)(N(CH3)2)*": 1.3, "Si*": 0.63}}}, "optB88-vdW": {"outcomes": {"50 to 175 °C": "no growth of ScSi, with solid SiC favoured", "200 to 350 °C": "no growth of ScSi, with solid C favoured", "375 to 400 °C": "no growth of ScSi, with solid ScN favoured", "425 to 450 °C": "unlimited growth, with solid ScN favoured", "475 to 500 °C": "unlimited growth, with solid ScN favoured; the precursor by itself deposits more if its residues can form Sc2C3", "525 °C": "unlimited growth, off the film's composition, with solid ScN favoured; the precursor by itself deposits more if its residues can form ScN", "550 to 650 °C": "unlimited growth, off the film's composition, with solid ScN favoured; the precursor by itself deposits more if its residues can form Sc4C3"}, "°C": [100, 150, 200, 250, 300, 350, 400], "Sc in a cycle": [0, 0, 0, 0, 0, 0.054, 0.11], "Si in a cycle": [0, 0, 0, 0, 0, 0.054, 0.09], "Sc from the precursor alone, with no sink for its carbon": [0, 0, 0, 0, 0, 0.011, 0.11], "Sc from the precursor alone, if its residues can form solids, and its carbon graphite, with no barrier": [0, 0, 0, 0, 0, 0.011, 0.18], "still_changing_in_the_last_cycle": "350 to 400 °C", "earlier_cycles_that_did_grow_where_the_last_doesn't,_if_ten_or_more": {"375 °C": 41, "400 °C": 55}, "C left in broken ligands by its first dose": [3.0, 3.0, 3.0, 3.0, 3.2, 4.5, 4.5], "at_400_°C_where_the_cycles_give_no_growth": {"left_on_each_nm2": {"N*": 12, "Cl*": 6.8, "Sc(CH3NCH2)(N(CH3)2)*": 0.14, "CN*": 0.088}, "most_limiting_step": "None was confirmed. Making Sc(CH3NCH2)(N(CH3)2)* → Sc(N(CH3)2)* + CH3NCH2* ten times faster both ways raises the growth a few cycles later from 0.1 to 0.18, the most of 33 tried that pile up no residue, but that gain fades. Over the last 20 of 200 more cycles the mean growth is 0.13 with that haste, and 0.1 without. No other step was followed so long."}}, "RPBE": {"outcomes": {"50 °C": "no growth of ScSi", "75 to 325 °C": "no growth of ScSi, with solid SiC favoured", "350 °C": "no growth of ScSi, with solid C favoured", "375 to 400 °C": "self-limited growth, with solid C favoured", "425 °C": "unlimited growth, with solid C favoured", "450 to 475 °C": "unlimited growth, with solid ScN favoured", "500 to 575 °C": "unlimited growth, off the film's composition, with solid ScN favoured", "600 to 625 °C": "unlimited growth, off the film's composition, with solid ScN favoured; the precursor by itself deposits more if its residues can form Sc2C", "650 °C": "unlimited growth, off the film's composition, with solid Sc4C3 favoured; the precursor by itself deposits more if its residues can form Sc2C"}, "°C": [100, 150, 200, 250, 300, 350, 400], "Sc in a cycle": [0, 0, 0, 0, 0, 0.072, 0.77], "Si in a cycle": [0, 0, 0, 0, 0, 0.072, 0.76], "Sc from the precursor alone, with no sink for its carbon": [0, 0, 0, 0, 0, 0.0083, 0.14], "Sc from the precursor alone, if its residues can form solids, and its carbon graphite, with no barrier": [0, 0, 0, 0, 0, 0.0083, 0.14], "C left in broken ligands by its first dose": [3.0, 3.0, 3.1, 3.4, 4.1, 4.1, 3.9], "at_350_°C_where_the_cycles_give_no_growth": {"left_on_each_nm2": {"Cl*": 3.8, "Sc(CH3NCH2)(N(CH3)2)*": 2.0, "Si*": 1.6}, "most_limiting_step": "Sc(CH3NCH2)(N(CH3)2)* → Sc(N(CH3)2)* + CH3NCH2*, in the dose and purge of SiHCl3. Its barrier on the bare face is 2.05 eV. Made ten times faster both ways, it raises the growth a few cycles later from 0.072 to 0.41, the most of 21 tried that pile up no residue. Over the last 20 of 200 more cycles the mean growth is 0.41 with that haste, and 0.072 without."}}, "rev-vdW-DF2, if every adsorbate crowds every other": {"50 to 275 °C": "no growth of ScSi, with solid ScCl3 favoured", "300 to 350 °C": "no growth of ScSi, with solid C favoured", "375 to 400 °C": "no growth of ScSi", "425 to 475 °C": "no growth of ScSi; the precursor by itself deposits more if its residues can form Sc2C3", "500 °C": "unlimited growth, off the film's composition, with solid ScN favoured; the precursor by itself deposits more if its residues can form ScN", "525 °C": "unlimited growth, off the film's composition, with solid ScN favoured; the precursor by itself deposits more if its residues can form Sc4C3", "550 to 650 °C": "unlimited growth, off the film's composition, with solid ScN favoured"}, "rev-vdW-DF2, if a metal atom can join or leave the film with one halogen, as at a kink": {"50 to 150 °C": "no growth of ScSi, with solid SiC favoured", "175 to 400 °C": "no growth of ScSi, with solid C favoured", "425 °C": "self-limited growth, with solid C favoured; the precursor by itself deposits more if its residues can form Sc2C3", "450 to 475 °C": "growth, with solid C favoured; the deposit rises steeply with a longer dose of Sc(N(CH3)2)3, to several layers; the precursor by itself deposits more if its residues can form Sc2C3", "500 °C": "unlimited growth, with solid ScN favoured; the precursor by itself deposits more if its residues can form Sc2C3", "525 °C": "unlimited growth, with solid ScN favoured; a dose converts or removes nearly all of the main solid within reach, so the amounts may depend on that assumed depth; the precursor by itself deposits more if its residues can form ScN", "550 °C": "unlimited growth, with solid ScN favoured; the precursor by itself deposits more if its residues can form Sc4C3", "575 to 650 °C": "unlimited growth, with solid ScN favoured; the precursor by itself deposits more if its residues can form Sc2C"}}, "one_simulated_cycle": {"about": "Cycle 100 of rev-vdW-DF2's simulation at 400 °C, on each nm². Only the largest amounts are given.", "doses": [{"dose": "Sc(N(CH3)2)3", "gases_given_off_less_taken_up": {"H2(g)": 0.34, "CH3NCH2(g)": 0.31, "HCN(g)": 0.26, "Sc(N(CH3)2)3(g)": -0.17, "[Sc(N(CH3)2)3]2(g)": -0.06, "N2(g)": 0.019}, "left_after_its_purge": {"N*": 9.2, "Cl*": 6.8, "Sc(CH3NCH2)(N(CH3)2)*": 0.68, "C2*": 0.1, "C*": 0.079, "CN*": 0.052}, "change_in_solids": {"ScSi(s)": -0.062, "Sc5Si3(s)": 0.021}}, {"dose": "SiHCl3", "gases_given_off_less_taken_up": {"HCl(g)": 370, "SiHCl3(g)": -370, "SiCl2(g)": 370, "H2(g)": 0.32, "SiCl4(g)": 0.16, "HCN(g)": 0.066, "N2(g)": 0.032}, "left_after_its_purge": {"N*": 9.2, "Cl*": 6.9, "Sc(CH3NCH2)(N(CH3)2)*": 0.59, "CN*": 0.16, "C*": 0.15, "C2*": 0.13}, "change_in_solids": {"ScSi(s)": 0.49, "Sc5Si3(s)": -0.081}}, {"dose": "H2", "gases_given_off_less_taken_up": {"H2(g)": 0.32, "C2H2(g)": 0.26, "HCl(g)": 0.095, "HCN(g)": 0.077, "CH4(g)": 0.07, "C2H4(g)": 0.025, "N2(g)": 0.011}, "left_after_its_purge": {"N*": 9.3, "Cl*": 6.8, "Sc(CH3NCH2)(N(CH3)2)*": 0.43, "CN*": 0.24, "C2*": 0.098}, "change_in_solids": {"ScSi(s)": -0.15, "Sc5Si3(s)": 0.062}}]}, "simulated_window_up_to_400_°C": {"rev-vdW-DF2": "none", "r²SCAN+rVV10": "none", "optB88-vdW": "none", "RPBE": "none", "agreement": "No functional has one.", "rev-vdW-DF2, if every adsorbate crowds every other": "none", "rev-vdW-DF2, if the steps whose tops weren't found have no barrier": "none", "rev-vdW-DF2, if a metal atom can join or leave the film with one halogen, as at a kink": "none", "self-limited growth, without the window's other conditions": {"rev-vdW-DF2": "400 °C", "r²SCAN+rVV10": "none", "optB88-vdW": "none", "RPBE": "375 to 400 °C"}}}